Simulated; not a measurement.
{"formula": "CrIr8", "space_group": "I4/mmm", "property": "plasma frequency and Fermi velocity", "method": {"name": "r²SCAN", "program": "The DFT code and BoltzTraP2 26.3.1", "known_error": "In our tests on 28 metals, its plasma frequencies missed the measured ones by 13% in the median and were mostly too high, most of all in the magnets Fe and FeSn, at 1.7 and 2.6 times the measured."}, "notes": ["BoltzTraP2 interpolated the bands from 7650 irreducible k-points. The sums over the Fermi surface are at 300 K, without spin–orbit coupling. The plasma frequency is Drude's, unscreened. All electrons are taken to have one mean free path λ, which isn't calculated. Correlations that make electrons heavier are left out.", "These are the figures of the magnetic order that is given, and can change much with that order.", "The remaining notes are on the crystal's structure and ground state.", "r²SCAN puts the magnetic metals Cr, Fe and Co too low in energy beside many of their compounds, so one that has been made can seem unstable, most of all where that element is among its competing phases.", "r²SCAN can give a metal moments that are too large, or that the real one lacks, and can choose the wrong order."], "values": {"plasma_frequency_eV": 7.06, "rms_fermi_velocity_1e5_m_per_s": 5.8, "resistivity_times_mean_free_path_1e-16_ohm_m2": 6.37, "lowest_plasma_frequency_eV": 6.85, "highest_plasma_frequency_eV": 7.46, "resistivity_times_mean_free_path_along_best_axis_1e-16_ohm_m2": 5.65, "resistivity_times_mean_free_path_along_worst_axis_1e-16_ohm_m2": 6.8, "spin_polarisation_of_current_percent": 32}, "structure": {"cell": {"a": 8.122, "c": 3.822}, "sites": [["Cr", "2a", 0, 0, 0], ["Ir", "8h", 0.3368, 0.3368, 0], ["Ir", "8i", 0.3308, 0, 0]], "relaxed_in": "r²SCAN", "starting_structure": "a calculated one, made by putting other elements into a structure from the Materials Project or the Crystallography Open Database and relaxing it with the learned potential PET-OMat"}, "ground_state": {"method": "r²SCAN", "program": "dft", "energy_above_hull_meV_per_atom": 33, "magnetic_order": "ferrimagnetic"}, "notes_on_the_results": {"notes": ["The plasma frequency is 6.85 eV in the ab plane and 7.46 along c, with a root mean square of 7.06.", "The resistivity times λ is 6.80 × 10⁻¹⁶ Ω m² in the ab plane and 5.65 along c, with a harmonic mean of 6.37.", "The mean plasma frequency is 5.73 eV for the majority spin and 4.12 eV for the minority spin, which add in squares. In these sums the two spins have 0.44 and 0.36 states per eV and atom, with root-mean-square velocities of 6.35 and 5.05 × 10⁵ m/s. With one relaxation time, the current's spin polarisation is 32%, in favour of the majority spin."]}, "run_times": {"this_property": ["r²SCAN single point with band energies, 31 runs (9 atoms, 1,280 k-points, spin-polarised): from 26 s (bands at 159 k-points) to 55 s (bands at 499 k-points) on 16 vCPUs, summing to 19 min.", "BoltzTraP2, band interpolation and Boltzmann transport, 5 runs (9 atoms, 26 bands): from 14 s (78 irreducible k-points) to 89 s (2,730 irreducible k-points) on 4 vCPUs (AMD EPYC), summing to 2.9 min.", "BoltzTraP2, band interpolation and Boltzmann transport (9 atoms, 26 bands, 7,650 irreducible k-points): 4.6 min on 32 vCPUs (Intel Xeon).", "Together these used 7.7 vCPU-hours."]}}